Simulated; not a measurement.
{"formula": "Sc4C3", "space_group": "I-43d", "property": "point defect", "of": {"defect": "Hf on Sc's site"}, "method": {"name": "HSE06 supercell at one k-point, with the atoms held where r²SCAN left them after a search in PBEsol, and corrected for its size", "program": "VASP 6.6.1, with our DFT code for the band gap and the permittivities, and pydefect 0.10.1 for the correction", "known_error": "Twenty donors' levels were 0.13 eV from measured ones on average, but the eight deeper than 0.1 eV were 0.3 off and the worst 1.2."}, "notes": ["Charges from +1 to −1 were calculated, in a supercell of 56 atoms whose images lie 10.2 Å apart. There, at one mean-value k-point, away from Γ, VASP relaxed eight defect structures with PBEsol, and then, with r²SCAN, the best at each charge that the defect held. A relaxation stops, often at its first step in the second functional, once it is predicted to gain under 4 meV more in the first or 8 meV in the second, and that gain is counted. One that runs out of steps may have up to 50 meV left. The size correction (after Kumagai and Oba) uses a static permittivity of 52.", "Where Hf has a partly filled d or f shell, its levels are less sure, since its structures and spins are r²SCAN's, and a hybrid too can misplace such a shell.", "A DX centre isn't ruled out, since the search has missed that deep state of charge −1 in other such donors. Only the nearest neighbours are listed, so longer bonds may be left out.", "A shallow level's depth isn't the hybrid's own, since the model takes its mass and permittivity from the study in r²SCAN.", "The remaining notes are on the crystal's structure and ground state.", "In an intermetallic compound, boride, carbide or silicide of a transition metal, the gap in r²SCAN can be too wide as well as too narrow."], "structure": {"cell": {"a": 7.203}, "sites": [["Sc", "16c", 0.0491, 0.0491, 0.0491], ["C", "12a", 0.375, 0, 0.25]], "relaxed_in": "r²SCAN", "starting_structure": "a calculated one from the Materials Project"}, "values": {"host_band_gap_eV": 1.01, "stable_charges": [1, 0], "further_charges_may_be_stable": true, "transition_levels": [{"charges": "+1/0", "above_valence_band_eV": 1.01, "below_conduction_band_eV": 0.0, "kind": "shallow donor"}]}, "ground_state": {"method": "r²SCAN", "program": "our DFT code", "energy_above_hull_meV_per_atom": 0, "magnetic_order": "none"}, "notes_on_the_results": {"notes": ["VASP then ran HSE06 on three of the defect's structures and on the perfect cell, with the atoms held. Those are the states that were stable in r²SCAN or might become so, and the hybrid hasn't tested any other charge. The valence-band top is the perfect cell's highest level, moved by r²SCAN's step from its k-point to the true top, and the gap of 1.0 eV is HSE06's by our DFT code.", "As the Fermi level rises through the gap, the defect's charge goes from +1 to 0. (+1/0) is shallow: no deeper state of its electron was found, and a hydrogen-like model with a calculated band mass of 0.38 free-electron masses binds it by under 0.01 eV. No negative state was found to be stable in the gap (though the crossing (+1/−1) lies only 0.13 eV inside the conduction band).", "Counting from the valence-band top, the study from r²SCAN's energies, in the same gap, has (+1/0) shallow, under 0.01 eV from the conduction-band bottom by a hydrogen-like model.", "At a charge of +1, it has 3 C at 2.20 Å, where Sc had 3 C at 2.25 Å."]}, "run_times": {"this_property": ["Our DFT code, r²SCAN single point (14 atoms, 4×4×4 k-mesh): 8 s on 4 vCPUs (AMD EPYC).", "Our DFT code, HSE06 single point with band energies (14 atoms, 5×5×5 k-mesh, bands at 2 k-points): 63 s on 16 vCPUs (AMD EPYC).", "Our DFT code, r²SCAN single point with band energies (14 atoms, 5×5×5 k-mesh, bands at 4 k-points): 8 s on 4 vCPUs (AMD EPYC).", "Our DFT code, r²SCAN DFPT Γ-point phonons, permittivity and Born charges with their ground state (14 atoms, 6×6×6 k-mesh, 10×10×10 k-mesh for the density and further k-points of its own for the field's response): 57 s on 16 vCPUs (AMD EPYC).", "pydefect, finite-size charge corrections, 10 runs: 2 s each on 4 vCPUs, summing to 20 s.", "Its runs, timed or not, include those on the perfect crystal, and the semilocal search for the defect's structures."]}}